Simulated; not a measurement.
{"formula": "Ca4SiP4", "space_group": "P-43n", "property": "effective masses", "method": {"name": "r²SCAN without spin–orbit coupling or phonons, as the bare bands' conductivity masses, averaged over each edge's carriers at 300 K", "program": "The DFT code and BoltzTraP2 26.3.1", "known_error": "In our tests against HSE06 with spin–orbit coupling, r²SCAN's mean masses were 8% off for the electrons of 12 semiconductors and 13% off for the holes of nine, which were mostly too light."}, "notes": ["The distance to the next band is the least at one k-point, among the states within 0.1 eV of the edge.", "The remaining notes are on the crystal's structure and ground state.", "The gap in r²SCAN is typically 20 to 30% too narrow, by our tests."], "values": {"electron_mass_mₑ": 0.93, "electron_density_of_states_mass_mₑ": 1.7, "effective_density_of_conduction_states_at_300_K_per_cm3": 5.4e+19, "conduction_bottom_at": "Γ", "distance_to_the_next_conduction_band_eV": 0.0, "hole_mass_mₑ": 1.3, "hole_density_of_states_mass_mₑ": 2.3, "effective_density_of_valence_states_at_300_K_per_cm3": 8.9e+19, "valence_top_at": "Γ", "distance_to_the_next_valence_band_eV": 0.0}, "structure": {"cell": {"a": 11.858}, "sites": [["Ca", "8e", 0.1457, 0.1457, 0.1457], ["Ca", "24i", 0.0956, 0.3548, 0.8663], ["Si", "2a", 0, 0, 0], ["Si", "6c", 0.25, 0.5, 0], ["P", "8e", 0.3905, 0.3905, 0.3905], ["P", "24i", 0.1076, 0.3537, 0.6179]], "relaxed_in": "r²SCAN", "starting_structure": "a calculated one from the Materials Project"}, "ground_state": {"method": "r²SCAN", "program": "dft", "energy_above_hull_meV_per_atom": 0, "magnetic_order": "none"}, "notes_on_the_results": {"notes": ["Two bands meet at the conduction bottom, to within 5 meV.", "Three bands meet at the valence top, to within 5 meV."]}, "run_times": {"this_property": ["r²SCAN single point with band energies, 6 runs (72 atoms, 2×2×2 k-mesh): from 13 s (bands at 6 k-points) to 21 min (bands at 320 k-points) on 16 vCPUs, summing to 36 min.", "BoltzTraP2, band interpolation and Boltzmann transport (72 atoms, 22 bands, 116 irreducible k-points): 4 s on 4 vCPUs (AMD EPYC).", "Together these used 9.6 vCPU-hours."]}}